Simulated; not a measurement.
{"formula": "MgGeO3", "space_group": "P2_1/m", "property": "electronic permittivity and Born charges", "method": {"name": "HSE06 perturbation theory, with the ions held, on the structure from r²SCAN+rVV10", "program": "dft", "known_error": "In our tests of HSE06 on 19 crystals without moments, the electronic permittivity was typically 2% from the measured one, and at worst 35% too low."}, "notes": ["The indices and the reflectance, at normal incidence, hold well below the gap and above the vibrations, and the polarisability is by Clausius and Mossotti's relation. A single permittivity is a mean over directions, and the single index and the reflectance follow from the mean electronic permittivity. The principal indices are listed lowest first, and the birefringence is their spread.", "Tensors have x along a and y in the plane of a and b, and a Born tensor is that of the atom at its site's listed position, with a row for each direction of the field. An element's sites are numbered in the structure's order.", "The structure's stability wasn't tested in HSE06.", "The remaining notes are on the crystal's structure and ground state.", "The gap in r²SCAN+rVV10 is typically 20 to 30% too narrow, by our tests."], "caution": "The crystal's structure or ground state is in some doubt; see the notes after the results.", "structure": {"cell": {"a": 5.544, "b": 2.977, "c": 7.28, "beta": 99.1}, "sites": [["Mg", "2e", 0.1882, 0.25, 0.1385], ["Ge", "2e", 0.2827, 0.25, 0.6997], ["O", "2e", 0.0713, 0.25, 0.8556], ["O", "2e", 0.5788, 0.25, 0.8145], ["O", "2e", 0.7678, 0.25, 0.4361]], "relaxed_in": "r²SCAN+rVV10", "starting_structure": "a calculated one from the Alexandria database"}, "values": {"electronic_permittivity": 2.86, "refractive_index": 1.69, "principal_refractive_indices": [1.647, 1.69, 1.733], "birefringence": 0.085, "reflectance_below_the_gap": 0.066, "electronic_polarisability_Å3_per_formula_unit": 5.42, "electronic_permittivity_tensor": [[2.86, 0, 0], [0, 3.0, 0], [0, 0, 2.71]], "born_charges_e": [{"site": "Mg", "mean": 2.11, "tensor": [[2.32, 0, 0.03], [0, 2.07, 0], [0.07, 0, 1.94]]}, {"site": "Ge", "mean": 3.15, "tensor": [[3.06, 0, -0.02], [0, 3.78, 0], [-0.04, 0, 2.6]]}, {"site": "O1", "mean": -1.83, "tensor": [[-2.08, 0, 0.43], [0, -1.64, 0], [0.36, 0, -1.76]]}, {"site": "O2", "mean": -1.72, "tensor": [[-2.12, 0, -0.41], [0, -1.66, 0], [-0.31, 0, -1.38]]}, {"site": "O3", "mean": -1.71, "tensor": [[-1.18, 0, -0.04], [0, -2.56, 0], [-0.09, 0, -1.4]]}]}, "measured": ["Measured on MgGeO3 (phase not stated): refractive index 1.759 (at 589 nm, greatest principal value).", "Measured on MgGeO3 (phase not stated): refractive index 1.755 (at 589 nm, middle principal value)."], "ground_state": {"method": "r²SCAN+rVV10", "program": "dft", "energy_above_hull_meV_per_atom": 68, "magnetic_order": "none"}, "notes_on_the_results": {"notes": ["Light that passes straight through the layers has indices of 1.690 and 1.733, which differ by 0.043.", "The remaining notes are on the crystal's structure and ground state.", "Another structure of this formula, a measured one (COD 9003753) in space group R-3, lies 68 meV per atom below the crystal."]}, "run_times": {"this_property": ["HSE06 single point (10 atoms, 24 k-points): 9 s on 16 vCPUs (Intel Xeon).", "HSE06 DFPT permittivity and Born charges with their ground state (10 atoms, 24 k-points, 64-point k-mesh for the field's response in a reduced basis, 192-point k-mesh for the sum of the electric susceptibility, 24-point k-mesh for the exact exchange in that response): 16 min on 16 vCPUs (Intel Xeon).", "Together these used 4.3 vCPU-hours."]}}